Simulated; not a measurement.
{"formula": "K2NbH6", "space_group": "P-62m", "property": "band gap", "method": {"name": "HSE06, without phonons or spin–orbit coupling", "program": "dft", "known_error": "In our one test on a magnet of a 4d or 5d metal HSE06's gap was about 2 eV wider than the measured one, and in 44 magnetic insulators of 3d metals it missed by 0.7 eV on average."}, "notes": ["Whether the gap is direct is judged in the zone of the magnetic cell, which is 4 times as large as the crystal's primitive cell and folds its bands.", "An atomic sphere holds only a third to three quarters of a 4d or 5d ion's spin.", "The remaining notes are on the crystal's structure and ground state.", "r²SCAN can choose the wrong magnetic order, or give one to a crystal that really has none."], "caution": "Some of these results are doubtful; see the notes after them.", "structure": {"cell": {"a": 6.254, "c": 3.211}, "sites": [["K", "2c", "1/3", "2/3", 0], ["Nb", "1b", 0, 0, 0.5], ["H", "3f", 0.1894, 0, 0], ["H", "3g", 0.7025, 0, 0.5]], "relaxed_in": "r²SCAN", "starting_structure": "a calculated one, made by putting other elements into a structure from the Materials Project or the Crystallography Open Database and relaxing it with the learned potential PET-OMat"}, "values": {"band_gap_eV": 0.86, "gap_type": "indirect", "least_direct_gap_eV": 1.19, "sizes_of_the_largest_moments_within_atomic_spheres_μB": {"Nb": 0.34}}, "ground_state": {"method": "r²SCAN", "program": "dft", "energy_above_hull_meV_per_atom": 55, "band_gap_eV": 0.33, "magnetic_order": "antiferromagnetic"}, "notes_on_the_results": {"notes": ["HSE06 can hold up moments and open a false gap in a compound of a 4d or 5d metal that is really a metal, as many ruthenates and molybdates are.", "The remaining notes are on the crystal's structure and ground state.", "In its magnetic order, a distortion shifts atoms by up to 0.07 Å, which is averaged out in the structure that is given."]}, "run_times": {"this_property": ["HSE06 single point with band energies (36 atoms, 32 k-points, bands at 2 k-points, spin-polarised): 1.8 min on 16 vCPUs (Intel Xeon).", "PBEsol+U single point (36 atoms, 18 k-points, spin-polarised): 20 s on 4 vCPUs (Intel Xeon).", "HSE06 single point (36 atoms, 32 k-points, spin-polarised): 1.8 min on 16 vCPUs (Intel Xeon).", "Together these used 58 vCPU-minutes."]}}